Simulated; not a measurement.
{"formula": "Ca4Ag2Ga", "space_group": "R-3m", "property": "optical response and colour of a metal", "method": {"name": "r²SCAN", "program": "dft", "known_error": "In our tests on 21 metals, its reflectance near 633 nm missed the measured one by 4 percentage points in the median, but by 19 to 28 in copper, TiN and AuAl₂, and in an earlier test by 38 in VN."}, "notes": ["The spectrum is that of independent particles, without local fields or spin–orbit coupling. The free electrons' damping isn't calculated, but taken as 0.1 eV. The transitions between bands are smeared by 0.1 eV, and their lifetimes, which would smooth peaks and dips, are left out.", "A reflectance is a flat surface's at normal incidence, and the colour is that of its mirror reflection in daylight. They and ε are means over polarisations. The film is free-standing and has that mean ε, and the sunlight is AM1.5G. The sphere is far smaller than the wavelength, and a value for a range is a mean over photon energy.", "r²SCAN puts the filled d bands of Ag too high, so any transitions from them begin too low, in a true metal by some tenths of an eV.", "The lowest plasmon is taken as the first energy at which ε₁ rises through zero with an ε₂ under 2, or under 5 if that zero is sharp. The strongest peak of energy loss can lie far higher. Over 8 eV ε₁ often grazes zero, so the plasmon can be many eV wide, and another zero could have counted. Its energy hasn't been tested against measurement."], "structure": {"cell": {"a": 5.186, "c": 25.266}, "sites": [["Ca", "6c", 0, 0, 0.1243], ["Ca", "6c", 0, 0, 0.3747], ["Ag", "6c", 0, 0, 0.2517], ["Ga", "3a", 0, 0, 0]], "relaxed_in": "r²SCAN", "starting_structure": "a calculated one from the Alexandria database"}, "values": {"unscreened_plasma_energy_of_free_electrons_eV": 2.91, "least_unscreened_plasma_energy_over_polarisations_eV": 2.82, "polarisation_of_plasmon_and_onset": "none, as they are those of the mean ε", "lowest_plasmon_eV": 10.4, "interband_onset_eV": null, "reflectance_percent": {"450 nm": 45, "550 nm": 66, "633 nm": 75, "650 nm": 75}, "permittivity_at_633_nm": {"ε1": -11, "ε2": 7.1}, "interband_ε2": {"0.5 eV": 60, "0.75 eV": 48, "1 eV": 54, "1.25 eV": 32, "1.5 eV": 18, "2 eV": 6.5, "3 eV": 4.8, "5 eV": 3.3}, "plasmonic_quality_−ε1/ε2_at_633_nm": 1.6, "colour_CIELAB": {"L*": 85, "a*": 0, "b*": 19, "C*": 19}, "sunlight_absorbed_by_an_opaque_piece_percent": 33, "daylight_through_a_10_nm_film_percent": 53, "width_of_hyperbolic_range_eV": 0.0, "absorption_of_a_small_sphere_in_water_um2_per_um3": {"400 to 700 nm": 44, "700 to 1350 nm": 4.3}, "mean_interband_ε2_from_800_to_2500_nm": 42}, "ground_state": {"method": "r²SCAN", "program": "dft", "energy_above_hull_meV_per_atom": 55, "magnetic_order": "none"}, "notes_on_the_results": {"notes": ["The free electrons' plasma energy is 2.91 eV (2.8 across c and 3.1 along c). The mean ε₁ first rises through zero at 0.70 eV, but with an ε₂ of 51 that is too damped to count as a plasmon. The lowest zero that is sharp, or has little loss, is the plasmon at 10.40 eV. By axis, the lowest plasmons are: 7.41 eV (a zero at 0.73 eV is too damped) across c and none under 8 eV (a zero at 0.69 eV is too damped) along c.", "Up to 8 eV, the mean ε₂ of the transitions between bands has local peaks of 5.7 at 4.5 eV, 3.6 at 5.8 eV and 2.1 at 7.7 eV. It is already over 1 at 0.3 eV, the lowest energy that is looked at, so no onset is given. A clear window, in which it stays under 1 just above the plasmon, is looked for only where the plasmon lies under 5 eV.", "Between 0.5 and 5 eV, a small sphere of it in water absorbs with its most prominent peak at 3.65 eV, where its cross-section for each volume is 76 μm² per μm³ and ε is −1.5 + 3.8i for the polarisation that absorbs most. By 5 eV that cross-section has risen further, to 120. The sphere's plasmon needs ε₁ near −3.5 and a small ε₂.", "From 7.41 eV to 7.52 eV, ε₁ is negative for one polarisation and positive for another, and that is the widest of several such stretches. But to count as hyperbolic it has to be larger in size than ε₂ in both, and no such range is 0.05 eV wide. Within that stretch it comes nearest at 7.48 eV, where ε is 0.07 + 1.9i across c and −0.36 + 1.8i along c."]}, "run_times": {"this_property": ["r²SCAN single point with independent-particle optics (7 atoms, 338 k-points, 169-point k-mesh for the optics, 121 bands, k·p interpolation between the k-points): 47 s on 4 vCPUs (AMD EPYC)."]}}